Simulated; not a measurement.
{"series": "decomposition of an adsorbed fragment, as the site changes (reaction: SbH* → Sb* + H*; crystal: Ge; face: (001)-2×1; cover of the other sites: none)", "what_changes": "the site", "about": "These values are gathered from the members' own records, and the series may have further members that aren't given here. A pair of members is compared in the methods that have both. The methods disagree on it if two put it in opposite orders, each by more than any stated margin, and it's otherwise too close to tell if one is within that margin. Signs are counted likewise. A percentage is null where the mean size is within the margin. Agreement between methods doesn't show that they're right.", "quantities": [{"quantity": "the barrier from the lowest earlier minimum on the surface to the saddle, in eV", "methods_and_checks": ["Plane-wave PAW DFT on slabs in the DFT code, with no zero-point terms. A learned potential proposed the structures, r²SCAN+rVV10 converged them, and any other method is a single point on those. This sort of step missed our check against measurements. Against a barrier that we estimated from the measured lifetime of SiH₃ on Si(001) and an assumed prefactor, with zero-point terms added and the lowest of our mechanisms, r²SCAN+rVV10 was 0.34 eV too low (36% of its size). On the same structures the error was 0.34 eV (37%) in HSE06-D3(BJ), 0.53 eV (56%) in rev-vdW-DF2, 0.40 eV (43%) in RPBE. RPBE has no dispersion term, so can put a state that dispersion binds, as it does a large adsorbed molecule, far too high. The methods' agreement is therefore also counted without it."], "members": [{"member": "bridging neighbouring atoms of two dimers in one row (Ge and Ge)", "r²SCAN+rVV10": 1.25, "HSE06-D3(BJ)": 1.36, "rev-vdW-DF2": 1.03, "RPBE": 1.16}, {"member": "bridging the two atoms of one dimer (Ge and Ge)", "r²SCAN+rVV10": 0.75, "HSE06-D3(BJ)": 0.88, "rev-vdW-DF2": 0.75, "RPBE": 0.78}], "agreement": {"margin": 0.03, "all methods but RPBE": {"on_each_member's_sign": {"agree": 2, "disagree": 0}, "on_each_pair's_order": {"agree": 1, "disagree": 0}}, "all methods": {"on_each_member's_sign": {"agree": 2, "disagree": 0}, "on_each_pair's_order": {"agree": 1, "disagree": 0}}, "HSE06-D3(BJ) against r²SCAN+rVV10": {"on_each_member's_sign": {"agree": 2, "disagree": 0}, "on_each_pair's_order": {"agree": 1, "disagree": 0}, "mean_difference": 0.12, "mean_absolute_difference_as_percent_of_the_mean_size": 12.0, "mean_absolute_difference_in_changes_between_members_as_percent_of_their_mean_size": 4.0}, "rev-vdW-DF2 against r²SCAN+rVV10": {"on_each_member's_sign": {"agree": 2, "disagree": 0}, "on_each_pair's_order": {"agree": 1, "disagree": 0}, "mean_difference": -0.11, "mean_absolute_difference_as_percent_of_the_mean_size": 11.0, "mean_absolute_difference_in_changes_between_members_as_percent_of_their_mean_size": 44.0}, "RPBE against r²SCAN+rVV10": {"on_each_member's_sign": {"agree": 2, "disagree": 0}, "on_each_pair's_order": {"agree": 1, "disagree": 0}, "mean_difference": -0.03, "mean_absolute_difference_as_percent_of_the_mean_size": 6.0, "mean_absolute_difference_in_changes_between_members_as_percent_of_their_mean_size": 24.0}}}, {"quantity": "the largest rise on the whole way from the reactants to the products, any desorption included, in eV", "methods_and_checks": ["Plane-wave PAW DFT on slabs in the DFT code, with no zero-point terms. A learned potential proposed the structures, r²SCAN+rVV10 converged them, and any other method is a single point on those. This sort of step missed our check against measurements. Against a barrier that we estimated from the measured lifetime of SiH₃ on Si(001) and an assumed prefactor, with zero-point terms added and the lowest of our mechanisms, r²SCAN+rVV10 was 0.34 eV too low (36% of its size). On the same structures the error was 0.34 eV (37%) in HSE06-D3(BJ), 0.53 eV (56%) in rev-vdW-DF2, 0.40 eV (43%) in RPBE. RPBE has no dispersion term, so can put a state that dispersion binds, as it does a large adsorbed molecule, far too high. The methods' agreement is therefore also counted without it."], "members": [{"member": "bridging neighbouring atoms of two dimers in one row (Ge and Ge)", "r²SCAN+rVV10": 1.25, "HSE06-D3(BJ)": 1.36, "rev-vdW-DF2": 1.03, "RPBE": 1.16}, {"member": "bridging the two atoms of one dimer (Ge and Ge)", "r²SCAN+rVV10": 0.75, "HSE06-D3(BJ)": 0.88, "rev-vdW-DF2": 0.75, "RPBE": 0.78}], "agreement": {"margin": 0.03, "all methods but RPBE": {"on_each_member's_sign": {"agree": 2, "disagree": 0}, "on_each_pair's_order": {"agree": 1, "disagree": 0}}, "all methods": {"on_each_member's_sign": {"agree": 2, "disagree": 0}, "on_each_pair's_order": {"agree": 1, "disagree": 0}}, "HSE06-D3(BJ) against r²SCAN+rVV10": {"on_each_member's_sign": {"agree": 2, "disagree": 0}, "on_each_pair's_order": {"agree": 1, "disagree": 0}, "mean_difference": 0.12, "mean_absolute_difference_as_percent_of_the_mean_size": 12.0, "mean_absolute_difference_in_changes_between_members_as_percent_of_their_mean_size": 4.0}, "rev-vdW-DF2 against r²SCAN+rVV10": {"on_each_member's_sign": {"agree": 2, "disagree": 0}, "on_each_pair's_order": {"agree": 1, "disagree": 0}, "mean_difference": -0.11, "mean_absolute_difference_as_percent_of_the_mean_size": 11.0, "mean_absolute_difference_in_changes_between_members_as_percent_of_their_mean_size": 44.0}, "RPBE against r²SCAN+rVV10": {"on_each_member's_sign": {"agree": 2, "disagree": 0}, "on_each_pair's_order": {"agree": 1, "disagree": 0}, "mean_difference": -0.03, "mean_absolute_difference_as_percent_of_the_mean_size": 6.0, "mean_absolute_difference_in_changes_between_members_as_percent_of_their_mean_size": 24.0}}}, {"quantity": "the reaction energy, in eV", "methods_and_checks": ["Plane-wave PAW DFT on slabs in the DFT code, with no zero-point terms. A learned potential proposed the structures, r²SCAN+rVV10 converged them, and any other method is a single point on those. This sort of step missed our check against measurements. Against a barrier that we estimated from the measured lifetime of SiH₃ on Si(001) and an assumed prefactor, with zero-point terms added and the lowest of our mechanisms, r²SCAN+rVV10 was 0.34 eV too low (36% of its size). On the same structures the error was 0.34 eV (37%) in HSE06-D3(BJ), 0.53 eV (56%) in rev-vdW-DF2, 0.40 eV (43%) in RPBE. RPBE has no dispersion term, so can put a state that dispersion binds, as it does a large adsorbed molecule, far too high. The methods' agreement is therefore also counted without it."], "members": [{"member": "bridging neighbouring atoms of two dimers in one row (Ge and Ge)", "r²SCAN+rVV10": -0.4, "HSE06-D3(BJ)": -0.34, "rev-vdW-DF2": -0.31, "RPBE": -0.22}, {"member": "bridging the two atoms of one dimer (Ge and Ge)", "r²SCAN+rVV10": 0.06, "HSE06-D3(BJ)": 0.21, "rev-vdW-DF2": 0.12, "RPBE": 0.18}], "agreement": {"margin": 0.03, "all methods but RPBE": {"on_each_member's_sign": {"agree": 2, "disagree": 0}, "on_each_pair's_order": {"agree": 1, "disagree": 0}}, "all methods": {"on_each_member's_sign": {"agree": 2, "disagree": 0}, "on_each_pair's_order": {"agree": 1, "disagree": 0}}, "HSE06-D3(BJ) against r²SCAN+rVV10": {"on_each_member's_sign": {"agree": 2, "disagree": 0}, "on_each_pair's_order": {"agree": 1, "disagree": 0}, "mean_difference": 0.105, "mean_absolute_difference_as_percent_of_the_mean_size": 45.7, "mean_absolute_difference_in_changes_between_members_as_percent_of_their_mean_size": 19.6}, "rev-vdW-DF2 against r²SCAN+rVV10": {"on_each_member's_sign": {"agree": 2, "disagree": 0}, "on_each_pair's_order": {"agree": 1, "disagree": 0}, "mean_difference": 0.075, "mean_absolute_difference_as_percent_of_the_mean_size": 32.6, "mean_absolute_difference_in_changes_between_members_as_percent_of_their_mean_size": 6.5}, "RPBE against r²SCAN+rVV10": {"on_each_member's_sign": {"agree": 2, "disagree": 0}, "on_each_pair's_order": {"agree": 1, "disagree": 0}, "mean_difference": 0.15, "mean_absolute_difference_as_percent_of_the_mean_size": 65.2, "mean_absolute_difference_in_changes_between_members_as_percent_of_their_mean_size": 13.0}}}]}